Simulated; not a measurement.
{"formula": "PbS", "space_group": "Fm-3m", "property": "the optical frequencies, with the atoms that move in each", "method": {"name": "lattice dynamics at Γ, starting from the crystal as relaxed in revTPSS", "program": "VASP 6.6.1", "run_in": "revTPSS", "as_run": ["VASP calculated the vibrations at Γ from displacements in revTPSS, for the relaxed crystal."], "in_general": "The harmonic frequencies at the zone centre of the primitive cell are calculated in the ground state's own method and magnetic order, for a metal or an insulator. They leave out the longitudinal shift, anharmonicity and the rest of the zone, so they can't show that a crystal is stable. Against 15 or more crystals' measurements, r²SCAN's and HSE06's highest frequency was typically 2 or 3% off, more if soft. Our DFT code gives the force constants, or VASP the forces on displaced atoms, from which our own scripts take them. The scripts impose the crystal's symmetry and the acoustic sum rule, and find the modes."}, "notes": ["VASP calculated the vibrations at Γ from displacements in revTPSS, for the relaxed crystal."], "structure": {"cell": {"a": 5.964}, "sites": [["Pb", "4a", 0, 0, 0], ["S", "4b", 0.5, 0.5, 0.5]], "relaxed_in": "revTPSS", "starting_structure": "a measured one from the Crystallography Open Database"}, "values": {"lowest_optical_vibration_at_Γ_in_cm⁻¹": 74, "highest_vibration_at_Γ_without_the_longitudinal_shift_in_cm⁻¹": 74}, "notes_on_the_results": {"notes": ["Optical vibrations at Γ in cm⁻¹: 74 (×3). Its kinetic energy is 87% S and 13% Pb. In a polar crystal these are the transverse frequencies.", "Each element's frequency in cm⁻¹, if one of its atoms moved in every primitive cell, all in step, with the other atoms held, as a root mean square over sites and directions: Pb 27 and S 69. The root mean square of all the frequencies at Γ, with the three acoustic ones as zero, is 52 cm⁻¹."]}, "run_times": {"this_calculation": ["VASP, revTPSS forces in one displaced cell for Γ phonons, 2 runs (2 atoms, 9×9×9 k-mesh): 34 to 38 s each on 16 vCPUs (AMD EPYC)."]}}